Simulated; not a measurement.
{"material": "amorphous Sb₂₂Te₄₀Se₃₈", "nominal_atomic_percent": {"Sb": 22.0, "Se": 38.0, "Te": 40.0}, "how_its_cells_were_made": "A learned potential (a NEP) cooled 6 melts of about 100 atoms (starting temperature 1200 K) at 0.7 K/ps, under 0.3 GPa, and another, PET-MAD, annealed them. VASP, in r²SCAN+rVV10 without spin, then relaxed each glass's atoms and volume at 0 K. The melts were cooled under a load, which was chosen to bring six trial glasses near their measured densities. So fast a quench leaves more disorder than a real glass has, and the composition may really crystallise or unmix.", "cell": "Number 1 of 6. One cell's values scatter about the glass's.", "atoms_in_the_cell": {"Sb": 22, "Se": 38, "Te": 40}, "structure": {"method": "A learned potential's quench, last relaxed in r²SCAN+rVV10 by our DFT code.", "cubic_cell_side_angstrom": 14.787, "positions_angstrom": {"Sb": [[11.48, 0.43, 2.55], [12.51, 10.34, 9.89], [4.42, 5.83, 10.3], [10.76, 5.27, 2.79], [5.72, 3.22, 7.77], [8.75, 6.29, 9.5], [9.86, 11.02, 6.32], [2.93, 14.41, 7.18], [11.38, 2.52, 14.39], [10.17, 8.2, 0.63], [2.95, 8.49, 13.05], [7.87, 14.65, 5.45], [14.64, 3.72, 10.89], [1.97, 4.98, 14.27], [5.16, 0.84, 1.86], [0.94, 0.9, 13.27], [5.82, 11.73, 2.77], [14.09, 7.19, 1.15], [10.39, 13.76, 9.4], [0.89, 10.86, 7.52], [14.38, 11.62, 12.97], [2.74, 12.65, 0.28]], "Se": [[1.24, 13.31, 8.67], [12.3, 9.81, 13.41], [13.24, 13.79, 0.98], [3.46, 1.64, 8.89], [5.2, 13.2, 7.99], [13.07, 11.11, 7.47], [4.89, 6.67, 12.69], [10.37, 7.64, 7.88], [6.85, 8.12, 9.53], [2.96, 2.31, 1.7], [3.83, 5.15, 7.16], [0.64, 5.05, 1.77], [4.87, 14.56, 14.17], [6.33, 3.95, 10.26], [9.77, 2.96, 10.37], [1.11, 10.43, 14.78], [13.13, 6.58, 3.64], [7.28, 11.0, 6.03], [11.84, 5.97, 0.24], [7.65, 13.62, 2.4], [9.69, 0.86, 0.65], [11.49, 4.58, 5.45], [2.79, 8.22, 9.8], [14.54, 3.54, 13.52], [12.48, 12.84, 10.73], [9.4, 7.49, 3.03], [2.0, 13.14, 12.56], [1.2, 11.64, 5.0], [0.23, 10.26, 10.86], [7.92, 7.03, 14.23], [2.67, 4.03, 11.2], [4.96, 11.14, 0.37], [0.76, 6.97, 13.09], [9.41, 1.82, 4.56], [12.62, 2.67, 1.9], [9.54, 11.35, 8.92], [10.32, 13.45, 5.66], [0.36, 1.18, 10.56]], "Te": [[0.46, 7.9, 6.37], [3.95, 1.94, 12.85], [9.87, 3.01, 6.79], [10.48, 11.63, 12.95], [12.65, 6.71, 10.85], [0.95, 0.59, 1.52], [8.37, 4.6, 0.02], [6.53, 4.35, 3.74], [12.02, 5.74, 8.26], [12.57, 8.92, 4.54], [8.59, 10.86, 0.13], [3.84, 13.62, 3.44], [12.71, 0.93, 7.09], [8.44, 13.86, 11.5], [7.17, 8.43, 5.94], [1.98, 8.97, 2.48], [9.78, 11.9, 2.46], [8.65, 1.76, 12.31], [7.82, 0.96, 8.1], [3.66, 7.42, 0.89], [13.67, 12.6, 4.13], [5.24, 11.13, 11.64], [5.58, 1.96, 4.76], [0.11, 2.55, 7.67], [7.74, 5.02, 6.62], [3.86, 10.56, 5.72], [12.22, 1.94, 10.53], [4.42, 10.95, 9.01], [0.2, 4.12, 5.33], [10.13, 6.98, 12.0], [5.83, 4.03, 0.97], [6.07, 7.92, 3.46], [14.15, 0.46, 4.63], [12.35, 10.05, 2.01], [7.65, 9.63, 11.5], [2.92, 4.05, 5.0], [4.69, 0.3, 10.66], [3.43, 8.01, 4.78], [12.79, 0.14, 13.48], [0.78, 7.02, 8.91]]}}, "density": {"method": "The volume that VASP's r²SCAN+rVV10 gave after the learned potential's quench.", "known_error": "It was about 4% under the measured density in 32 chalcogenide glasses and films.", "g_per_cm3": 5.54}, "thermal_conductivity": {"method": "Calculated by the harmonic theory of Allen and Feldman, in r²SCAN+rVV10 without spin, by our plane-wave PAW DFT code. That relaxed the cell's atoms again at its volume, to 0.003 eV/Å, and found its force constants by perturbation theory, at 300 eV and Γ. They were interpolated to 4×4×4 wavevectors. The long-ranged forces of the Born charges are left out in this cell, where the filled and empty levels at that k-point, which may be a defect's, lie within 0.5 eV, and the levels there are smeared by 0.05 eV. A mode's diffusivity sums its couplings to the others by the heat flux, and we gave that sum's delta function a Gaussian's standard deviation of 0.29 meV, which is four spacings of the lower half of the modes. The modes have Bose–Einstein statistics, and the structure is frozen at every temperature. Anharmonicity, the long free paths of sound waves, any electrons' heat and a film's interfaces are left out.", "known_error": "It usually reads low, and it failed its check on changes. For about 35 chalcogenide glasses and films at room temperature, it gave a median of about 0.75 of the measured value, and 0.6 to 1.15 for eight in ten. Most bulk selenides read about 0.7, as did Ge₂Sb₂Te₅, the best-measured film, while one laboratory's films and two Te-rich glasses mostly read high. It followed the changes among bulk Ge–Ga–Se glasses, but among like tellurides it did worse than assuming none. Other temperatures are unchecked, and many such glasses soften or crystallise below 600 K.", "cautions": ["Some of these results are doubtful; see the notes after them."], "at_300_k_w_per_m_k": 0.161, "along_x_y_and_z_at_300_k_w_per_m_k": [0.153, 0.15, 0.179], "by_temperature_w_per_m_k": {"100 K": 0.15, "150 K": 0.156, "200 K": 0.159, "250 K": 0.16, "300 K": 0.161, "400 K": 0.161, "500 K": 0.162, "600 K": 0.162}, "notes_on_the_results": {"cautions": ["In this cell, some interpolated modes away from Γ are imaginary, and are left out."]}}, "run_times": ["r²SCAN+rVV10 relaxation, perturbation theory and Allen–Feldman sums in our DFT code (100 atoms): 2,915 s on 16 vCPUs (AMD EPYC)."]}